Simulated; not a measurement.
{"series": "In on Si in 4H-SiC", "what_changes": "the dopant's concentration, and with it the shape of its ordered array", "about": "These values are gathered from the members' own records, and the series may have further members that aren't given here. A pair of members is compared in the methods that have both. The methods disagree on it if two put it in opposite orders, each by more than any stated margin, and it's otherwise too close to tell if one is within that margin. Signs are counted likewise. A percentage is null where the mean size is within the margin. Agreement between methods doesn't show that they're right.", "quantities": [{"quantity": "the lattice's mean linear strain over the dopants' density, in Å³", "methods_and_checks": ["r²SCAN in VASP 6.6.1 (our patched build): the stress of an ordered supercell, relaxed at the undoped lattice, over the host's stiffness. Against measured lattices, for 17 dopants in Si, Ge, diamond, GaAs, GaSb and two oxides, the median error in the strain over the dopants' density was 0.25 Å³, or 9%, with every sign right, which passed our check. In those oxides, Nb's in SrTiO₃ was 1% too large, and Sn's in In₂O₃ 37% too small. It has no layered host."], "members": [{"member": "0.781% of the Si sites (3.8×10²⁰ cm⁻³)", "note": "It takes the site Si 2b, beside 4 C (hexagonal). Another site or form lies close, and the other methods might prefer it. In LAK it has a moment. In r²SCAN, TASK and LAK its carriers are neither clearly free nor clearly bound. In r²SCAN, TASK and LAK a band edge isn't well defined.", "r²SCAN": 3.48}, {"member": "1.56% of the Si sites (7.6×10²⁰ cm⁻³)", "note": "It takes the site Si 2b, beside 4 C (hexagonal). Another site or form lies close, and the other methods might prefer it. In HSE06 it has a moment. In HSE06, r²SCAN, TASK and LAK its carriers are neither clearly free nor clearly bound. In HSE06, r²SCAN, TASK and LAK a band edge isn't well defined.", "r²SCAN": 3.49}, {"member": "2.08% of the Si sites (1.0×10²¹ cm⁻³)", "note": "It takes the site Si 2b, beside 4 C (hexagonal). Another site or form lies close, and the other methods might prefer it. In HSE06 it has a moment. In HSE06 its carriers are neither clearly free nor clearly bound. In HSE06 a band edge isn't well defined. In r²SCAN, TASK and LAK it mixes so much with the band that its mass is rough.", "r²SCAN": 3.5}, {"member": "2.78% of the Si sites (1.3×10²¹ cm⁻³)", "note": "It takes the site Si 2b, beside 4 C (hexagonal). Another site or form lies close, and the other methods might prefer it. In HSE06, r²SCAN, TASK and LAK it has a moment. In HSE06, r²SCAN, TASK and LAK its carriers are neither clearly free nor clearly bound. In HSE06, r²SCAN, TASK and LAK a band edge isn't well defined.", "r²SCAN": 3.49}, {"member": "6.25% of the Si sites (3.0×10²¹ cm⁻³)", "note": "It takes the site Si 2b, beside 4 C (hexagonal). Another site or form lies close, and the other methods might prefer it. In HSE06 and LAK it has a moment. In HSE06, r²SCAN, TASK and LAK its carriers are neither clearly free nor clearly bound. In HSE06, r²SCAN, TASK and LAK a band edge isn't well defined.", "r²SCAN": 3.53}]}]}